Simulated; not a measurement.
{"formula": "MnScN2", "space_group": "C2/m", "property": "magnetocrystalline anisotropy and orbital moments", "method": {"name": "r²SCAN with spin–orbit coupling, in the projected form, by second variation", "program": "dft", "known_error": "Our tests hardly cover such a crystal, and so don't give its error. r²SCAN has no unique form for spins that can tilt. On 60 random magnets with small cells, in the DFT code but with older PAW data and coarser k-meshes, the spin–orbit part in its multicollinear form, which we trust less, differed from the projected form's by a median of 21%, and had the other sign for 6. In the projected form, second variation came within 10% of self-consistent runs for 56 of the 58 of those that had both."}, "notes": ["These values belong to the calculated collinear order, which may well not be the real one, and another order would have others.", "In the calculated order, spins are opposed in all of the Mn–Mn pairs at 3.07 Å and in none at 3.20 Å. The real crystal's pattern can be another.", "The remaining notes are on the crystal's structure and ground state.", "r²SCAN can choose the wrong magnetic order, or give one to a crystal that really has none."], "caution": "Some of these results are doubtful; see the notes after them.", "values": {"anisotropy_constant_MJ_per_m3": 0.3, "anisotropy_energy_meV_per_magnetic_atom": 0.077, "easy_axis": "b", "hard_axis": "[−0.95 0 1]", "direction_is_clear_of_the_known_error": null, "orbital_moments_μB": {"spins along b": {"Mn": -0.01}, "spins along [101]": {"Mn": -0.01}}}, "structure": {"cell": {"a": 5.249, "b": 3.198, "c": 5.133, "beta": 105.99}, "sites": [["Mn", "2a", 0, 0, 0], ["Sc", "2d", 0, 0.5, 0.5], ["N", "4i", 0.2381, 0, 0.7593]], "relaxed_in": "r²SCAN", "starting_structure": "a calculated one from the Alexandria database"}, "ground_state": {"method": "r²SCAN", "program": "dft", "energy_above_hull_meV_per_atom": 82, "magnetic_order": "antiferromagnetic", "kind_of_order_is_decided_in_this_method": false}, "notes_on_the_results": {"notes": ["These values may be far off, even in sign, since it is an insulator whose Mn has 4 of one spin's d orbitals, and none of the other's, over 80% full.", "Spin–orbit coupling is added to the collinear state by second variation. In r²SCAN the spin moments within atomic spheres are Mn ±3.19, N ±0.07 μB. Without spin–orbit coupling, and on a rough k-mesh, the gap is about 0.4 eV.", "The easiest direction comes out as b. Spins along [101] cost 0.077 meV per magnetic atom more, and along [−0.95 0 1], the hardest, 0.737. The barrier between the first two is K = 0.297 MJ/m³, to within about 0.001 from the k-points and their smearing. In our tests on insulators semilocal functionals have missed by as much as this K, so which direction is easiest is in some doubt.", "In meV per magnetic atom, the energy along [101] less that along b is made of +0.032 from spin–orbit coupling in second variation and +0.045 from the dipolar fields between the atoms (without a sample's shape). Half the change in each element's spin–orbit energy is Mn +0.032, Sc +0.000, N −0.001. That splits what two elements cause together equally between them, and would add up to the first part if second order were exact.", "Orbital moments are means over a site's atoms, projected on orthogonalised (Löwdin) atomic orbitals, in second variation, and positive where parallel to the atom's spin.", "The dipolar part is summed over the spin density of the run without spin–orbit coupling. It leaves out each atom's field on itself, taking an atom to be all the points that lie nearest to it.", "In its projected form, r²SCAN sees the spin density only along the direction that is being tested, so a tilt of the spins away from that direction has no exchange field.", "The finest k-mesh has 1,800 points, with a smearing of 0.05 eV. The directions are compared by their free energies at that smearing. The PAW data and the cutoff, of 561 eV, are the defaults of the DFT code.", "The anisotropy is for 0 K, and includes the dipolar energy. We haven't tested the orbital moments against measurements. The anisotropy belongs to the distorted crystal, and can be quite different in space group R-3m, with which the relaxation began.", "The remaining notes are on the crystal's structure and ground state.", "The crystal's relaxation began in space group R-3m with 4 atoms in the primitive cell, and didn't keep that symmetry.", "The magnetic order is undecided, since the states that were compared may fill their orbitals differently.", "Against the structure on which the magnetic orders were first compared, the lowest one's relaxation strains the crystal by up to 5.2% and shifts atoms by up to 0.08 Å.", "Without a U, the gap in r²SCAN of a compound with moments on an open d shell can be several times too narrow."]}, "run_times": {"this_property": ["r²SCAN single point (8 atoms, 225 k-points, spin-polarised): 23 s on 4 vCPUs (Intel Xeon).", "NumPy and SciPy, dipolar sum over the spin density: 6 s on 4 vCPUs (Intel Xeon).", "r²SCAN single point with force-theorem magnetic anisotropy, continued from the converged state (8 atoms, 225 k-points, 1,800-point k-mesh for the non-self-consistent bands, spin-polarised): 3.7 min on 4 vCPUs (Intel Xeon).", "Together these used 17 vCPU-minutes."]}}